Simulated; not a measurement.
{"formula": "Cs2HgNpCl6", "space_group": "Pmmn", "property": "orbital make-up of the electronic states", "method": {"name": "r²SCAN+rVV10, with Löwdin's projections of the states", "program": "our DFT code", "known_error": "In our tests on 61 crystals, our DFT code and VASP agreed within 0.05 eV on a centre and 1 point on a share nine times in ten, but another choice of orbitals often changes a share by 10 to 60% of itself, and typically moves a centre by 0.1 eV, or by 0.3 for an early metal's d and 0.7 for a metal's p."}, "notes": ["Our DFT code projects the states on free atoms' orbitals, made orthogonal by Löwdin's method, and our own script averages over energy, so counts and shares are approximate.", "A shell's centre is the mean energy of the middle 80% of its filled states, over all its element's atoms, and its marks are the means around their 10% and 90% points. Its count includes its share of the bonds, so a formally empty shell has one too.", "Energies are from the valence-band top, and states are counted down to −12 eV, or −17 for Cs 5p, Hg 5d, Np 6d and Cl 3p. A shell may have gaps between its marks, so its centre is a mean and needn't be a level. Weight in a distant band can pull a mark far out, and the centre too.", "In reality the 5f states of Np are much changed by spin–orbit coupling and by correlation, which are left out, so their figures are only a rough guide.", "The shares of the highest filled and the lowest empty state are means over any states that are degenerate with them. Those within 0.3 eV can differ, since a flatter band nearby can outweigh that state.", "The empty d shell of Cs isn't projected on, so the other atoms' shares take in part of that weight.", "The d shell of Np is wide enough to take in part of the neighbours' states, so its weight in the filled states can be too high.", "These states are calculated without spin–orbit coupling, which would split Cs 5p and Hg 5d.", "The remaining notes are on the crystal's structure and ground state.", "A partly filled 5f shell has several states in r²SCAN, and a calculation can end in one that is up to 0.1 eV per atom above the lowest, with another gap and another ranking of the magnetic orders.", "The ground state's moments on neptunium are the spins alone, without the orbital moments that spin–orbit coupling brings. The real moments on neptunium, and their order, may be quite different, or they may vanish.", "r²SCAN puts the filled 5f levels of neptunium too high and the empty ones too low, so the real gap may be much wider than r²SCAN's, as it was by 1.5 to 2 eV in our tests of three dioxides.", "r²SCAN+rVV10 can choose the wrong magnetic order, or give one to a crystal that really has none."], "caution": "Some of these results are doubtful; see the notes after them.", "structure": {"origin_choice": 2, "cell": {"a": 7.338, "b": 11.099, "c": 9.706}, "sites": [["Cs", "4e", 0.25, 0.0081, 0.1935], ["Hg", "2a", 0.25, 0.25, 0.6619], ["Np", "2b", 0.25, 0.75, 0.8261], ["Cl", "4e", 0.25, 0.5151, 0.8339], ["Cl", "4f", 0.0054, 0.25, 0.3585], ["Cl", "4f", 0.5025, 0.25, 0.9806]], "relaxed_in": "r²SCAN+rVV10", "starting_structure": "a calculated one from the Alexandria database"}, "values": {"filled_shells": {"Cs 5p": {"electrons_per_atom": 6.0, "centre_eV": -7.49, "lower_mark_eV": -7.6, "upper_mark_eV": -7.4}, "Hg 5d": {"electrons_per_atom": 10.0, "centre_eV": -4.04, "lower_mark_eV": -4.1, "upper_mark_eV": -3.7}, "Np 6d": {"electrons_per_atom": 2.2, "centre_eV": null, "lower_mark_eV": null, "upper_mark_eV": -2.8}, "Np 5f": {"electrons_per_atom": 3.9, "centre_eV": -0.85, "lower_mark_eV": -2.4, "upper_mark_eV": -0.2}, "Cl 3p": {"electrons_per_atom": 5.4, "centre_eV": -2.5, "lower_mark_eV": -3.5, "upper_mark_eV": -1.7}}, "shares_within_0.3_eV_of_the_valence_band_top_percent": {"Np 5f": 31, "Cl 3p": 15, "Np 6d": 1, "the rest": 53}, "shares_within_0.3_eV_of_the_conduction_band_bottom_percent": {"Np 5f": 87, "Cl 3p": 11, "the rest": 2}, "shares_of_the_highest_filled_state_percent": {"Np 5f": 26, "Cl 3p": 18, "Np 6d": 1, "the rest": 55}, "shares_of_the_lowest_empty_state_percent": {"Np 5f": 87, "Cl 3p": 11, "the rest": 3}, "other_spins_edge_below_the_valence_band_top_eV": 0.05, "other_spins_edge_above_the_conduction_band_bottom_eV": 0.51, "top_and_bottom_have_opposite_spins": false}, "ground_state": {"method": "r²SCAN+rVV10", "program": "our DFT code", "energy_above_hull_meV_per_atom": 116, "magnetic_order": "ferromagnetic", "kind_of_order_is_decided_in_this_method": false}, "notes_on_the_results": {"notes": ["Part of Np 6d lies far down, among the s bands, which pull its lower mark down to −14.8 eV, and can pull its centre too, which comes out at −5.45 eV, so neither is given as a value.", "The highest energy at which Cs 5p holds most of the states is −7.39 eV, and the next band begins 3.15 eV above that.", "The rest of the states lies in shells that aren't named, such as most elements' outer s, or in no orbital, as between the atoms. At the valence-band top it is so large that the named shells are a poor description. Most metals' empty p shells aren't projected on, so their neighbours' counts and shares take in part of that weight.", "The remaining notes are on the crystal's structure and ground state.", "The crystal's strongest bonds, judged by their lengths, formed layers before its relaxation, and now form a three-dimensional network.", "The magnetic order is undecided, since the lowest states are too close to rank with confidence.", "The gap depends on the order: in r²SCAN+rVV10 and on the same k-points, another state, with opposed spins and no net moment, has a gap that is 0.06 eV wider."]}, "run_times": {"this_property": ["Our DFT code, r²SCAN+rVV10 single point with density of states (20 atoms, 36 k-points, 240-point k-mesh for the density of states, spin-polarised): 2.9 min on 16 vCPUs (Intel Xeon)."]}}